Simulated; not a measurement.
{"formula": "Ti2FePdPt2Al2", "space_group": "P-4m2", "property": "electric field gradients and quadrupole couplings", "method": {"name": "r²SCAN", "program": "our DFT code", "known_error": "These runs use our DFT code's usual PAW data, as the ground state did."}, "notes": ["The gradients are for atoms at rest. Vzz is the tensor's principal value of largest size. A coupling is the size of eQVzz/h, for the isotope's tabulated quadrupole moment Q (Stone, IAEA, INDC(NDS)-0833, 2021). A site's number counts its element's sites in the structure's order.", "Spin–orbit coupling is left out, which can move the gradients at and beside Pt. In our tests it moved some heavy elements' by next to nothing, and Bi's in Bi₂Se₃ by over half.", "The gradients are those of the magnetic state, whose order, uneven filling of the orbitals or slight distortion can give a site a gradient or an asymmetry that the structure's symmetry forbids. Where it makes a site's atoms differ, the largest is given. An NQR line leaves out the hyperfine field of that order, which would split it.", "The remaining notes are on the crystal's structure and ground state.", "r²SCAN can give a metal moments that are too large, or that the real one lacks, and can choose the wrong order."], "caution": "Some of these results are doubtful; see the notes after them.", "values": {"sites": {"Ti": {"Vzz_1e21_V_per_m2": -0.54, "asymmetry": 0.23, "isotope": "49Ti", "quadrupole_coupling_size_MHz": 3.21, "highest_NQR_line_MHz": 0.684}, "Fe": {"Vzz_1e21_V_per_m2": 0.0}, "Pd": {"Vzz_1e21_V_per_m2": 0.91, "asymmetry": 0.0, "isotope": "105Pd", "quadrupole_coupling_size_MHz": 14.5, "highest_NQR_line_MHz": 4.35}, "Pt1": {"Vzz_1e21_V_per_m2": 6.46, "asymmetry": 0.0, "Vzz_axis": "along c"}, "Pt2": {"Vzz_1e21_V_per_m2": -5.99, "asymmetry": 0.0, "Vzz_axis": "along c"}, "Al": {"Vzz_1e21_V_per_m2": -0.22, "asymmetry": 0.03, "isotope": "27Al", "quadrupole_coupling_size_MHz": 0.778, "highest_NQR_line_MHz": 0.233}}}, "structure": {"cell": {"a": 4.324, "c": 6.205}, "sites": [["Ti", "2g", 0, 0.5, 0.2402], ["Fe", "1a", 0, 0, 0], ["Pd", "1c", 0.5, 0.5, 0.5], ["Pt", "1b", 0.5, 0.5, 0], ["Pt", "1d", 0, 0, 0.5], ["Al", "2g", 0, 0.5, 0.7531]], "relaxed_in": "r²SCAN", "starting_structure": "a calculated one from the Open Quantum Materials Database"}, "ground_state": {"method": "r²SCAN", "program": "our DFT code", "energy_above_hull_meV_per_atom": 0, "magnetic_order": "antiferromagnetic"}, "notes_on_the_results": {"notes": ["By Löwdin's projections in our DFT code, Pt1's d orbitals hold 8.91 electrons, and dxy + dx²−y² − (dxz + dyz)/2 − dz² is −0.05, with z along the axis of Vzz; Pt2's d orbitals hold 8.98 electrons, and dxy + dx²−y² − (dxz + dyz)/2 − dz² is +0.03, with z along the axis of Vzz. These counts move charge from anions to cations, so they compare only between sites with like neighbours, and to about 0.03 electron. A positive imbalance makes Vzz more positive, but uneven p orbitals, which aren't counted, often outweigh it.", "At Fe, Vzz is under 0.005 in size, and is counted as zero.", "The gradient at Pd, Pt1 and Pt2 is what is left of large parts that cancel. In our repeats of gradients over 0.3 × 10²¹ V/m² that passed our other checks, our DFT code's and VASP's sizes differed by over a quarter at 3 of 36 sites of Pd.", "At Ti, Pd and Al, a coarser mesh of k-points may change the gradient by up to a quarter, or by 0.04 × 10²¹ V/m² where it is small.", "We haven't compared a gradient at Pt1 and Pt2 with measurement, so the known error doesn't cover it."]}, "run_times": {"this_property": ["Our DFT code, r²SCAN single point with electric field gradients (16 atoms, 810 k-points, spin-polarised): 3.2 min on 16 vCPUs (Intel Xeon).", "Our DFT code, r²SCAN single point with electric field gradients on a coarser k-mesh as a check (16 atoms, 360 k-points, spin-polarised): 3.1 min on 4 vCPUs (Intel Xeon).", "Our DFT code, r²SCAN single point (16 atoms, 360 k-points, spin-polarised): 51 s on 16 vCPUs (AMD EPYC).", "Together these used 78 vCPU-minutes."]}}